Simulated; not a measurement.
{"film": "amorphous ZnSnO₃", "guest": "Pt", "charge": "+2", "method": "Plane-wave PAW DFT in our DFT code, at Γ, in fixed periodic cells with one added atom of the guest. Many starts were proposed by a learned potential, and r²SCAN found every structure here, with a cutoff of 330 eV, coarse grids and a held total spin. Energies are single points at those structures, with a free spin and the program's search for lower electronic states, in r²SCAN, r²SCAN+rVV10 and PBEsol at 570 eV, and in HSE06 and DD-PBE0 at 510 eV. (The cutoffs are smooth, and the program's warnings quote their upper ends, 10% higher.) Another method may prefer another site, spin or path than r²SCAN's. DD-PBE0 is PBE0 with 1/ε∞ of exact exchange, here 0.24. A full shell with a wide gap was tested for a magnetic state only in r²SCAN. There is no spin–orbit coupling, and no thermal or zero-point term. A cell's highest filled and lowest empty Kohn–Sham levels are given where they lie at the guest, shifted for its images, which can put them outside the gap.", "cells": "The film is modelled by 6 periodic cells, with no surface, which were chosen from 8 for a low energy and a wide gap. First the learned potential PET-MAD-S 1.6 quenched them from the melt at a median rate of about 60 K/ps, with springs to keep hot anions from pairing. r²SCAN, in an earlier build of our DFT code, then aged each by keeping whichever of over 100 local disturbances lowered it, and r²SCAN+rVV10 relaxed it to zero stress. This record uses 2 of them.", "check_against_measurements": "This film and charge haven't been checked. In the method's main check, which it missed, singly charged ions' barriers in SiO₂ and As₂Se₃ were about a quarter too low. Six looser comparisons were from 56% too low to 31% too high, and four disputed or doubtful measurements were missed by factors of 2 to 9.", "known_errors": "Cells' barriers scatter by a median 21% of their mean. A missed chain leaves a barrier too high, and a missed site too low. Searched twice as hard from another seed, 11 barriers under 2.8 eV moved by a mean of 7% (37% at worst). Higher ones are usually too high: 11 moved by a mean of 12% (39% at worst), mostly downwards. The RPA, at r²SCAN's structures, differed from 113 full shells' barriers by a mean of 4%, and VASP's r²SCAN from 14 barriers by 1%. In cells four times as large, 9 barriers at charge +1 moved by a mean of 1.4%, and 3 other saddles weren't found again. Real films have rarer and deeper traps, and other defects, than a few small cells do.", "film_alone": {"atoms_in_a_cell": {"O": 63, "Sn": 21, "Zn": 21}, "density_g_per_cm3": 6.42, "r²SCAN_permittivity_at_Γ_as_a_median_of_three_cells": {"static": 15.03, "optical": 4.12}, "gap_at_Γ_eV": {"r²SCAN": 1.27, "r²SCAN+rVV10": 1.23, "PBEsol": 0.72, "HSE06": 2.41, "DD-PBE0": 3.04}}, "definitions": "A cell's barrier is the highest top on the lowest chain of hops found that takes the guest from its lowest site to a site at least 10 Å away, and counts from the lowest site. The search, in r²SCAN, pulled the guest from the low sites in many directions, ran elastic bands between some of them, converged the saddles that mattered, and relaxed to both sides of each. The other methods were run only at the first site and r²SCAN's one or two highest tops, so they can miss their own highest. It's that atom's own barrier, with no field and no other defect. The charge is the whole cell's, and the barrier has no correction for its images. The film's strain energy is that of its atoms as they stand, with the guest taken away, over the untouched film. Its lasting change compares the last site with the first, each emptied and relaxed. Two of the film's atoms count as bonded up to 0.33 Å over their covalent radii's sum, unless both are Si, Ge, B or P and they share two or more N, O or C neighbours. A bond is listed as broken or made only if their distance also changes by over 0.5 Å, and a metal's contacts with metals, Si or Ge aren't listed.", "this_charge's_mean_energy_over_the_stablest_at_mid-gap_eV": {"r²SCAN": 0.0, "HSE06": 0.0}, "mean_barrier_eV": {"r²SCAN": 2.81, "r²SCAN+rVV10": 2.83, "PBEsol": 2.7, "HSE06": 3.2, "DD-PBE0": 3.2}, "methods_spread_percent_of_r²SCAN's": 18, "methods_agree_on_the_cells'_order": true, "rates": {"about": "log₁₀ of the rate a second of such a move, from each method's mean barrier, with an assumed prefactor of 10¹³ a second, no field, and the film and the charge unchanged. An error of 0.2 eV is 1.5 powers of ten at 400 °C.", "100 °C": {"r²SCAN": -25.0, "r²SCAN+rVV10": -25.2, "PBEsol": -23.5, "HSE06": -30.2, "DD-PBE0": -30.2, "r²SCAN's_slowest_and_fastest_cells": [-26.2, -23.8]}, "400 °C": {"r²SCAN": -8.0, "r²SCAN+rVV10": -8.2, "PBEsol": -7.2, "HSE06": -11.0, "DD-PBE0": -11.0, "r²SCAN's_slowest_and_fastest_cells": [-8.7, -7.4]}}, "by_cell": {"cell 1": {"search": "8 paths that a learned potential proposed, 366 pulls and 19 bands met 269 sites and 44 converged saddles, in 15,507 force calls, of which the last 4,923 gained little or nothing.", "barrier_eV": {"r²SCAN": 2.73, "r²SCAN+rVV10": 2.71, "PBEsol": 2.55, "HSE06": 3.03, "DD-PBE0": 3.02}, "r²SCAN": {"lowest_site": {"film's_bonds_changed": {"broken": {"Zn–O": 2, "Sn–O": 1}, "made": {"Zn–O": 2}}, "neighbours_Å": "O 2.00, O 2.02, O 2.04, O 2.05", "guest's_Bader_charge_e": 0.89, "cell's_moment_μB": 0, "highest_filled_level": {"over_the_film's_valence_edge_eV": -0.09, "share_on_the_guest": 0.5}, "film's_strain_energy_eV": 3.51, "atoms_within_3.6_Å_of_the_guest_xyz": "O 1.81 -0.57 0.65; O -0.95 -0.82 1.59; O -1.90 0.39 -0.62; O 0.43 0.67 -1.89; Sn -2.22 -1.51 0.03; O 1.35 2.46 0.46; O -0.89 -2.87 -0.49; Zn 0.93 2.53 -1.54; Sn -1.66 1.07 -2.53; Zn 2.25 -2.38 0.09; O -1.07 2.39 1.98; O 1.67 -2.03 -1.98; Zn 0.06 -2.24 2.46; Zn -1.57 2.94 0.28; Zn -1.86 0.77 2.69; O -0.94 2.90 -1.59; Sn 1.92 -0.21 -2.94"}, "highest_top": {"distance_from_the_lowest_site_Å": 3.3, "film's_bonds_changed_since_then": {"broken": {"Zn–O": 7}, "made": {"Zn–O": 5, "Sn–O": 1}}, "neighbours_Å": "O 1.97, O 2.05, O 2.09, O 2.46, Zn 2.53, Zn 2.70, Zn 2.86", "guest's_Bader_charge_e": 0.77, "cell's_moment_μB": 0, "highest_filled_level": {"over_the_film's_valence_edge_eV": -0.09, "share_on_the_guest": 0.43}, "film's_strain_energy_eV": 3.46, "atoms_within_3.6_Å_of_the_guest_xyz": "O 0.86 0.64 -1.65; O 0.84 1.26 1.38; O -1.44 -0.69 -1.35; O 0.78 -1.39 1.86; Zn 2.20 -0.81 -0.94; Zn -0.73 2.53 0.59; O 0.21 -2.63 -0.59; Zn -2.78 0.34 0.59; Sn -0.15 0.12 2.86; O -1.71 1.13 2.10; O -2.31 1.94 -0.38; Sn -0.48 -0.14 -3.06; Zn -1.79 -2.55 -0.53; O 0.46 3.48 -0.65"}, "hops": [{"top_eV": 2.26, "neighbours_at_the_top_Å": "O 1.93, O 2.00, O 2.17, O 2.23, Zn 2.52, O 2.57", "next_site_eV": 0.6, "neighbours_there_Å": "O 1.95, O 1.99, O 2.07, O 2.07, Zn 2.63", "guest_moves_Å": 2.4, "film's_largest_move_Å": 2.4, "lesser_sites_passed": 1}, {"top_eV": 2.68, "neighbours_at_the_top_Å": "O 1.91, O 1.96, O 2.29, O 2.45, Zn 2.54", "next_site_eV": 0.61, "neighbours_there_Å": "O 2.00, O 2.00, O 2.05, O 2.06, Zn 2.40", "guest_moves_Å": 2.2, "film's_largest_move_Å": 1.5, "lesser_sites_passed": 2}, {"top_eV": 2.73, "neighbours_at_the_top_Å": "O 1.97, O 2.05, O 2.09, O 2.46, Zn 2.53, Zn 2.70, Zn 2.86", "next_site_eV": 0.52, "neighbours_there_Å": "O 1.93, O 2.01, O 2.05, O 2.06, Zn 2.56, Zn 2.61", "guest_moves_Å": 4.4, "film's_largest_move_Å": 1.1, "lesser_sites_passed": 6}, {"top_eV": 2.67, "neighbours_at_the_top_Å": "O 1.92, O 1.96, O 2.00, Zn 2.39, Zn 2.59", "next_site_eV": 0.82, "neighbours_there_Å": "O 1.92, O 1.99, O 2.06, O 2.37, Zn 2.55, Zn 2.85", "guest_moves_Å": 3.7, "film's_largest_move_Å": 1.6, "lesser_sites_passed": 4}, {"top_eV": 2.2, "top_is": "the highest point of a pull or a band, as no saddle converged", "neighbours_at_the_top_Å": "O 1.92, O 1.94, O 2.22, Zn 2.54, Zn 2.67, Zn 2.81", "next_site_eV": 0.6, "neighbours_there_Å": "O 1.97, O 2.01, O 2.05, O 2.10, Zn 2.58, Zn 2.66", "guest_moves_Å": 2.9, "film's_largest_move_Å": 1.7, "lesser_sites_passed": 2}, {"top_eV": 2.3, "neighbours_at_the_top_Å": "O 1.96, O 1.98, O 2.15, O 2.18, Zn 2.58", "next_site_eV": 0.95, "neighbours_there_Å": "O 1.97, O 2.00, O 2.08, O 2.08, Zn 2.60, O 2.61, Zn 2.77", "guest_moves_Å": 3.1, "film's_largest_move_Å": 1.6, "lesser_sites_passed": 5}], "film's_bonds_changed_at_the_end": {"broken": {"Sn–O": 3, "Zn–O": 5}, "made": {"Zn–O": 5, "Sn–O": 2}}, "lasting_change_in_the_film_eV": -1.21}}, "cell 2": {"search": "12 paths that a learned potential proposed, 376 pulls and 23 bands met 361 sites and 77 converged saddles, in 23,312 force calls, of which the last 5,007 gained little or nothing.", "barrier_eV": {"r²SCAN+rVV10": 2.94, "PBEsol": 2.85, "HSE06": 3.37, "DD-PBE0": 3.38}, "r²SCAN": {"lowest_site": {"film's_bonds_changed": {"broken": {"Zn–O": 5}, "made": {"Zn–O": 6, "Sn–O": 1}}, "neighbours_Å": "O 1.99, O 2.03, O 2.04, O 2.10, Zn 3.10", "guest's_Bader_charge_e": 0.87, "cell's_moment_μB": 0, "highest_filled_level": {"over_the_film's_valence_edge_eV": 0.22, "share_on_the_guest": 0.43}, "film's_strain_energy_eV": 3.51, "atoms_within_3.6_Å_of_the_guest_xyz": "O 0.58 -1.10 1.56; O -1.14 -1.65 -0.32; O 1.20 1.46 0.79; O -0.44 1.29 -1.60; O -2.59 1.41 0.21; Zn 1.46 1.19 -2.31; Sn -0.61 -2.71 1.32; Sn 1.72 0.27 2.56; Zn -1.71 1.64 1.99; Zn 2.65 -1.98 0.43; O 3.12 -0.29 1.18; O 2.95 0.24 -1.57; O -0.26 0.93 3.21; Zn 0.84 3.28 0.12; O 1.23 -3.24 -0.11; Sn -1.93 2.72 -1.08; Zn -3.39 -0.08 -0.90; Zn -1.52 -2.58 -1.99"}, "highest_top": {"distance_from_the_lowest_site_Å": 6.7, "film's_bonds_changed_since_then": {"broken": {"Sn–O": 4, "Zn–O": 9}, "made": {"Sn–O": 3, "Zn–O": 13}}, "neighbours_Å": "O 1.90, O 1.93, O 2.46, Zn 2.48, O 2.61, Zn 3.13", "guest's_Bader_charge_e": 0.79, "cell's_moment_μB": 0, "highest_filled_level": {"over_the_film's_valence_edge_eV": 0.33, "share_on_the_guest": 0.52}, "film's_strain_energy_eV": 5.03, "atoms_within_3.6_Å_of_the_guest_xyz": "O 0.99 -0.04 1.62; O -1.89 -0.29 0.21; O -0.79 1.46 -1.81; Zn 0.39 2.36 0.67; O -0.91 -0.94 -2.26; O 2.16 0.56 -1.80; O -1.38 2.32 1.45; Sn -2.52 0.39 -1.74; Zn 2.78 -1.11 -0.91; Zn 1.17 -1.81 2.29; Sn 0.61 0.16 -3.09; O 1.65 -2.62 -0.72; Zn -2.59 -0.37 2.05; O 0.94 3.15 -1.13; Zn 0.40 0.56 3.46"}, "hops": [{"top_eV": 2.21, "top_is": "the highest point of a pull or a band, as no saddle converged", "neighbours_at_the_top_Å": "O 2.00, O 2.15, O 2.24, O 2.29", "next_site_eV": 0.48, "neighbours_there_Å": "O 1.97, O 2.01, O 2.02, O 2.07", "guest_moves_Å": 2.0, "film's_largest_move_Å": 2.2, "lesser_sites_passed": 3}, {"top_eV": 2.84, "neighbours_at_the_top_Å": "O 1.91, O 1.98, O 2.02, O 2.09, O 2.17", "next_site_eV": 1.33, "neighbours_there_Å": "O 1.95, O 2.00, O 2.03, O 2.05, Zn 2.46", "guest_moves_Å": 1.1, "film's_largest_move_Å": 1.8, "lesser_sites_passed": 1}, {"top_eV": 2.66, "neighbours_at_the_top_Å": "O 2.01, O 2.09, O 2.10, O 2.26, O 2.30, Sn 3.03", "next_site_eV": 1.12, "neighbours_there_Å": "O 1.94, O 2.04, O 2.04, O 2.07, Zn 2.55", "guest_moves_Å": 3.4, "film's_largest_move_Å": 2.8, "lesser_sites_passed": 9}, {"top_eV": 2.8, "neighbours_at_the_top_Å": "O 1.96, O 2.08, O 2.22, O 2.25, O 2.60, Zn 2.83", "next_site_eV": 0.16, "neighbours_there_Å": "O 1.99, O 1.99, O 2.02, O 2.03, O 2.04, O 2.08", "guest_moves_Å": 1.2, "film's_largest_move_Å": 1.6, "lesser_sites_passed": 2}, {"neighbours_at_the_top_Å": "O 1.90, O 1.93, O 2.46, Zn 2.48, O 2.61, Zn 3.13", "next_site_eV": 0.5, "neighbours_there_Å": "O 2.00, O 2.01, O 2.03, O 2.08", "guest_moves_Å": 4.4, "film's_largest_move_Å": 2.9, "lesser_sites_passed": 11}, {"top_eV": 2.39, "neighbours_at_the_top_Å": "O 1.91, O 1.97, O 2.03", "next_site_eV": 2.34, "neighbours_there_Å": "O 1.91, O 1.97, O 2.04", "guest_moves_Å": 1.4, "film's_largest_move_Å": 2.8, "lesser_sites_passed": 2}], "film's_bonds_changed_at_the_end": {"broken": {"Sn–O": 6, "Zn–O": 8}, "made": {"Sn–O": 3, "Zn–O": 11}}, "lasting_change_in_the_film_eV": -0.7}}}, "run_times": ["further relaxations at one charge, in r²SCAN at the searches' cutoff, in our DFT code, 2 runs (106 atoms): 91 to 95 s each on one H100.", "a stretch of the search for hops, in r²SCAN at the searches' cutoff, in our DFT code, 5 runs (106 atoms): 451 to 1,261 s each on one H100.", "searches for saddles and their ends with a learned potential, and not DFT, 4 runs (106 atoms): 286 to 558 s each on one shared H100.", "saddles from proposed paths, in r²SCAN at the searches' cutoff, in our DFT code, 2 runs (106 atoms): 208 to 329 s each on one H100.", "bands that could complete a lower chain, in r²SCAN at the searches' cutoff, in our DFT code, 2 runs (106 atoms): 38 to 78 s each on one H100.", "single points in r²SCAN, with the search for lower states, in our DFT code, 8 runs (105 to 106 atoms): 149 to 1,622 s each on 8 vCPUs (AMD EPYC 9755).", "single points in r²SCAN, then r²SCAN+rVV10, then PBEsol, with the search for lower states, in our DFT code, 6 runs (106 atoms): 158 to 690 s each on 8 vCPUs (AMD EPYC 9755).", "single points in HSE06, then DD-PBE0, with the search for lower states, in our DFT code, 6 runs (106 atoms): 32 to 56 s each on one H100.", "relaxations of the film with the guest taken out, in r²SCAN at the searches' cutoff, in our DFT code, 2 runs (105 atoms): 370 to 883 s each on 4 vCPUs (AMD EPYC 9755)."]}